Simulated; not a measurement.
{"formula": "La2Pd3GaSi4", "space_group": "P-4m2", "property": "plasma frequency and Fermi velocity", "method": {"name": "r²SCAN", "program": "The DFT code and BoltzTraP2 26.3.1", "known_error": "In our tests on 28 metals, its plasma frequencies missed the measured ones by 13% in the median and were mostly too high, most of all in the magnets Fe and FeSn, at 1.7 and 2.6 times the measured."}, "notes": ["BoltzTraP2 interpolated the bands from 276 irreducible k-points. The sums over the Fermi surface are at 300 K, without spin–orbit coupling. The plasma frequency is Drude's, unscreened. All electrons are taken to have one mean free path λ, which isn't calculated. Correlations that make electrons heavier are left out."], "structure": {"cell": {"a": 4.262, "c": 10.162}, "sites": [["La", "2g", 0, 0.5, 0.2546], ["Pd", "1a", 0, 0, 0], ["Pd", "2g", 0, 0.5, 0.6185], ["Ga", "1b", 0.5, 0.5, 0], ["Si", "1c", 0.5, 0.5, 0.5], ["Si", "1d", 0, 0, 0.5], ["Si", "2g", 0, 0.5, 0.8613]], "relaxed_in": "r²SCAN", "starting_structure": "a calculated one from the Alexandria database"}, "values": {"plasma_frequency_eV": 4.58, "rms_fermi_velocity_1e5_m_per_s": 6.65, "resistivity_times_mean_free_path_1e-16_ohm_m2": 16.4, "lowest_plasma_frequency_eV": 2.47, "highest_plasma_frequency_eV": 5.33, "resistivity_times_mean_free_path_along_best_axis_1e-16_ohm_m2": 12.3, "resistivity_times_mean_free_path_along_worst_axis_1e-16_ohm_m2": 46.8}, "ground_state": {"method": "r²SCAN", "program": "dft", "energy_above_hull_meV_per_atom": 15, "magnetic_order": "none"}, "notes_on_the_results": {"notes": ["The plasma frequency is 5.33 eV in the ab plane and 2.47 along c, with a root mean square of 4.58. On their own k-mesh, these sums have 0.33 states per eV and atom at the Fermi level.", "The resistivity times λ is 12.3 × 10⁻¹⁶ Ω m² in the ab plane and 46.8 along c, with a harmonic mean of 16.4."]}, "run_times": {"this_property": ["r²SCAN single point with band energies (10 atoms, 256 k-points, bands at 50 k-points): 23 s on 4 vCPUs (AMD EPYC).", "r²SCAN single point with band energies, 4 runs (10 atoms, 256 k-points): from 12 s (bands at 126 k-points) to 24 s (bands at 320 k-points) on 16 vCPUs (AMD EPYC), summing to 73 s.", "BoltzTraP2, band interpolation and Boltzmann transport, 3 runs (10 atoms, 5 bands): from 3 s (276 irreducible k-points) to 5 s (126 irreducible k-points) on 4 vCPUs (AMD EPYC), summing to 12 s.", "Together these used 22 vCPU-minutes."]}}